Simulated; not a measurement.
{"formula": "Cs3MnF5", "space_group": "I4/mcm", "property": "electric field gradients and quadrupole couplings", "method": {"name": "r²SCAN+U (U = 1.7 eV on Mn)", "program": "dft", "known_error": "In our tests on 74 crystals, none a known magnet or with a U, 83 quadrupole couplings lay typically 10% from the measured ones, but small ones can be far off, and in four salts with nearly degenerate d orbitals Fe's Mössbauer splittings were mostly 1.6 to 3 times too large."}, "notes": ["The gradients are for atoms at rest. Vzz is the tensor's principal value of largest size. A coupling is the size of eQVzz/h, for the isotope's tabulated quadrupole moment Q (Stone, IAEA, INDC(NDS)-0833, 2021). A site's number counts its element's sites in the structure's order.", "The gradients are those of the magnetic state, whose order, uneven filling of the orbitals or slight distortion can give a site a gradient or an asymmetry that the structure's symmetry forbids. Where it makes a site's atoms differ, the largest is given. An NQR line leaves out the hyperfine field of that order, which would split it.", "The remaining notes are on the crystal's structure and ground state.", "In our tests on five chlorides and bromides, the gap in r²SCAN with a U was up to 1.5 eV too narrow. We have tested no fluoride, whose gap may be several eV too narrow.", "r²SCAN+U can choose the wrong magnetic order, or give one to a crystal that really has none."], "caution": "The crystal's structure or ground state is in some doubt; see the notes after the results.", "structure": {"cell": {"a": 7.955, "c": 12.97}, "sites": [["Cs", "4a", 0, 0, 0.25], ["Cs", "8h", 0.1751, 0.6751, 0], ["Mn", "4b", 0, 0.5, 0.25], ["F", "4c", 0, 0, 0], ["F", "16l", 0.1393, 0.6393, 0.343]], "relaxed_in": "r²SCAN+U (U = 1.7 eV on Mn)", "starting_structure": "a calculated one from the Alexandria database"}, "values": {"sites": {"Cs1": {"Vzz_1e21_V_per_m2": -3.45, "asymmetry": 0.0, "isotope": "133Cs", "quadrupole_coupling_size_MHz": 0.286, "highest_NQR_line_MHz": 0.061}, "Cs2": {"Vzz_1e21_V_per_m2": -8.67, "asymmetry": 0.22, "isotope": "133Cs", "quadrupole_coupling_size_MHz": 0.719, "highest_NQR_line_MHz": 0.153}, "Mn": {"Vzz_1e21_V_per_m2": -1.62, "asymmetry": 0.0, "Vzz_axis": "along c", "isotope": "55Mn", "quadrupole_coupling_size_MHz": 12.9, "highest_NQR_line_MHz": 3.87}, "F1": {"Vzz_1e21_V_per_m2": 1.15, "asymmetry": 0.0}, "F2": {"Vzz_1e21_V_per_m2": 4.08, "asymmetry": 0.08}}}, "ground_state": {"method": "r²SCAN+U", "program": "dft", "energy_above_hull_meV_per_atom": 63, "magnetic_order": "antiferromagnetic", "kind_of_order_is_decided_in_this_method": false}, "notes_on_the_results": {"notes": ["By Löwdin's projections, Mn's d orbitals hold 5.23 electrons, and dxy + dx²−y² − (dxz + dyz)/2 − dz² is −0.01, with z along the axis of Vzz. These counts move charge from anions to cations, so they compare only between sites with like neighbours, and to about 0.03 electron. A positive imbalance makes Vzz more positive, but uneven p orbitals, which aren't counted, often outweigh it.", "The remaining notes are on the crystal's structure and ground state.", "The magnetic order is undecided, since the lowest states are too close to rank with confidence.", "The gap depends on the order: in r²SCAN+U and on the same k-points, another state, with a net moment of 5.0 μB per formula unit, has a gap that is 0.22 eV narrower."]}, "run_times": {"this_property": ["r²SCAN+U single point with electric field gradients (18 atoms, 5×5×5 k-mesh, spin-polarised): 41 s on 16 vCPUs (Intel Xeon).", "r²SCAN+U single point (18 atoms, 5×5×5 k-mesh, spin-polarised): 45 s on 16 vCPUs (Intel Xeon).", "Together these used 23 vCPU-minutes."]}}